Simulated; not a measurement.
{"subject": "A step of wet etching: the Y–O bond of YCl₂(H₂O)–OY(OH)₂(H₂O), attacked in water by HF with H₃O⁺, with 3 further water molecules", "context": "The cluster is a free molecule that stands for one site of Y₂O₃, with no lattice to hold it. A metal starts with at most four neighbours here, fewer than it has in many solids, and so may react far more easily than its film. Its levels include its uptake of water, which is taken to be fast, so they aren't like for like with a nonmetal's. It can take up only the case's own few waters, which it shares with any second metal, so it may still have too few. The etchant is met in acidified HF. Clusters and etchants are crossed systematically, so this needn't be a workable etch, and one step's rate isn't a film's etch rate.", "cluster_smiles": "[OH][Y]([OH])(<-[OH2])[O:2][Y:1](<-[OH2])([Cl])[Cl]", "etchant_smiles": "[FH:3].[OH3+]", "numbered_atoms": "1 is the centre, 2 leaves it, and 3 or an atom like it attacks. Protons on N, O, S and halogens are free to move, so the names are of the starting forms.", "total_charge": 1, "method": {"search": "A learned potential (OrbMol-v2), with a correction for the solvent that we fitted to DFT, searched at random for the complexes, intermediates and saddles, with protons passing directly or by way of the other molecules. It kept only paths on which the named etchant breaks the named bond, though a water may bind the centre too, and which leave the cluster's other bonds whole. So an attack by another of the molecules, on another bond or on a capping group may be faster. It also left out structures with a further bridge to a metal, which can be much lower. Most of that search ran on a quicker network that we taught to copy the potential, which then refined the lowest. A second search tried more of the waters on each metal, and other ways of sharing them and their protons, at the minima and saddles of the likelier paths, and a third did so again at those that then seemed to decide the barrier. DFT converged those that seemed clearly lower, and ωB97M-V chose among them. B3LYP-D4 binds each of a metal's ligands about 10 kJ/mol more weakly than ωB97M-V. That, and its liking for H₃O⁺, were then allowed for in choosing those forms, the paths and the side wells. All structures are closed shells, so no path by way of radicals, or of the solid's own electrons and holes, was searched.", "structures_and_vibrations": "B3LYP-D4 in PySCF, in a C-PCM continuum of water with SMD's radii (but at least 2 Å for metals), then converged the lowest candidates, followed each saddle downhill to both its ends by relaxations in short steps, and gave the vibrations, by differences of its forces. Its basis is def2-SVP on H to F, and def2-TZVP on heavier atoms without the main groups' f functions, with diffuse functions on N, chalcogens and halogens. Every structure, vibration and energy here is from DFT or beyond. ", "energies": "Final energies are single points by PySCF, in the def2-TZVPD basis with density fitting, in SMD's continuum of water at 25 °C, with SMD18's radii for Br and I and at least 2 Å for each metal. Elements past Kr have def2's scalar-relativistic core potentials, and there is no other relativity, no spin–orbit coupling and no counterpoise correction. The second continuum is C-PCM, with 1.2 times the van der Waals radii (1.32 Å for H, and at least 2.4 Å for metals) and no surface tensions. The values in a vacuum are on the same structures. There most ions with two or more negative charges don't bind their last electrons, which only the basis holds in. CCSD(T) is a composite estimate of its basis limit in a vacuum, with ωB97M-V's solvation energy added: Hartree–Fock in quadruple zeta, MP2's correlation extrapolated from triple and quadruple zeta (both by PySCF), and Psi4's DLPNO-CCSD(T) less its local MP2 in triple zeta, with its normal cut-offs, but for a tight one on pairs and looser ones on triples. The bases are jun-cc-pV(n+d)Z for H, B to F and Al to Cl, cc-pwCVnZ for the d block, and aug-cc-pwCVnZ less its highest diffuse shell for the heavier p block, with core potentials from Cu on. The d block's outer cores and the heavier p block's d shells are correlated, and other cores are frozen. On 14 small reactions of ours, the local approximation was 0.014 eV (0.6% of their mean size) from canonical CCSD(T) on average, and at most 0.04 eV (3%), and bound every complex a little too weakly.", "charges_and_bond_orders": "Charges, Wiberg's bond orders (both in intrinsic atomic orbitals) and frontier levels are ωB97M-V's in SMD. Atoms are numbered by their lines in that point's own structure, and angles are in degrees.", "free_energies": "A free energy adds to each method's energy the zero-point and thermal terms of a rigid rotor and harmonic oscillator, with Grimme's free-rotor entropy for soft modes, at 1 mol/L. Each state is the lowest arrangement that was found for it, with no symmetry number or entropy of conformers, so values are for one bond. Changes of conformer and of hydrogen bonds, the moves of protons away from an intermediate's centre or within the reactants' and products' complexes, and a metal's uptake of water are all taken to be fast.", "barriers_and_rates": "The barrier is the largest rise in free energy along the path, from the separate reactants, their complex, or any intermediate that is reached before that rise's top. B3LYP-D4, with estimated thermal terms, judges which minima off the path are so reached. But where such a minimum seemed deep enough to raise the barrier, and its way in lay within about 30 kJ/mol of that top, ωB97M-V at 25 °C settles it for all methods. Every method's barrier is along the path that is lowest by ωB97M-V, which needn't be its own lowest. Rates are Eyring's, with no tunnelling or recrossing. The continuum is that of pure water at 25 °C at every temperature, which is a rough stand-in for a hot or concentrated bath, and its own entropy is counted in the energy. Bringing molecules together costs a gas's entropy here, so a barrier from the separate reactants probably grows too fast with temperature, by roughly 15 kJ/mol in 100 K, and these rates give no reliable activation energy."}, "known_errors": "These calculations missed their check against measurements, in every method. On 31 measured rates of molecules in water, ωB97M-V's barriers are 13 kJ/mol (17%) off on average, which is over a hundredfold in rate. It orders 49 of 53 clearly different pairs of molecules' rates rightly, but its differences are about as far off as the measured ones are large. Against 19 etch rates of Si, Ge and their compounds, each taken as one site's barrier, it's 27 kJ/mol (30%) off, and orders only 16 of 21 clear pairs rightly, so it doesn't predict selectivities. Its 22 activation energies are 30 kJ/mol (51%) too low on average. No molecule tested an oxidation, fluoride's attack on Si, or any bond of Si or Ge but Si–O, and nothing tested HfO₂, ZrO₂, a low-k film or any III–V compound but AlN. For metals, ωB97M-V's barriers are 15 kJ/mol (29%) too low on average for eight exchanges on dissolved Al and Ga. Against nine etch rates of metals' oxides they are 44 (54%) too low, and order only 8 of 14 clear pairs rightly. In our own tests, three new searches in place of the one, with an earlier and less thorough way of following them up, moved 102 barriers by 4 kJ/mol (6%) on average, 13 of them by over 10, and by at most 26. Converging and vibrating the structures again in a triple-zeta basis on every atom moved 21 smaller cases' barriers by 1.2 kJ/mol (1.4%) on average, and by at most 4. The forces leave out the grid's response. Adding it, on a finer grid, moved 34 structures' free energies by 0.3 kJ/mol on average (0.4% of a typical barrier), and by at most 3.", "separate_reactants": {"about": "The zero of every level is the cluster alone at 1 mol/L, and the etchant together with its waters at 1 mol/L, each in the continuum. That leaves out the coming together of HF and H₃O⁺ from a dilute bath, whose free energy is +21 kJ/mol by ωB97M-V at 1 mol/L, from three waters round each. The cluster's form has OH(Y) and OH(Y)(Y) in place of the named form's O(Y)(Y) and OH₂(Y), since none was found that is clearly lower by ωB97M-V. Its metal has taken up no more water there, so the other levels include any that it then binds.", "cluster": {"centre": "Y6", "centre's_charge": 1.39, "centre's_neighbours": [{"atoms": "Y6–O5", "group": "OH(Y), which leaves", "length_ang": 2.193, "bond_order": 0.54, "charge": -0.82, "hydrogen_bonds_accepted": 0}, {"atoms": "Y6–O7", "group": "OH", "length_ang": 2.129, "bond_order": 0.68, "charge": -0.86, "hydrogen_bonds_accepted": 1, "angle_from_the_leaving_atom": 101}, {"atoms": "Y6–Cl8", "group": "Cl", "length_ang": 2.582, "bond_order": 0.76, "charge": -0.55, "hydrogen_bonds_accepted": 0, "angle_from_the_leaving_atom": 110}, {"atoms": "Y6–Cl9", "group": "Cl", "length_ang": 2.589, "bond_order": 0.76, "charge": -0.55, "hydrogen_bonds_accepted": 0, "angle_from_the_leaving_atom": 115}], "highest_filled_eV": -10.327, "lowest_empty_eV": 0.377}, "etchant_with_its_waters": {"molecules": "HF + H₃O⁺ + 3 H₂O", "highest_filled_eV": -12.274, "imaginary_modes_counted_as_real_per_cm": ["30i"]}}, "mechanism": "binding first: the metal takes a new group, beside its waters or in place of one, and the bond breaks afterwards", "lowest_path_found": [{"point": "the reactants' complex", "molecules": "Y₂H₁₆O₉Cl₂²⁺ + F⁻", "free_energy_at_25_C_kJ_per_mol": {"ωB97M-V": -205.5, "PBE0-D3(BJ)": -170.7, "r²SCAN-D4": -185.2, "LC-ωPBE-D3(BJ)": -195.7, "ωB97M-V in C-PCM": -239.3}, "energy_without_thermal_terms_by_ωB97M-V_kJ_per_mol": -288.9, "centre": "Y6", "centre's_charge": 1.21, "centre's_neighbours": [{"atoms": "Y6–O5", "group": "OH(Y), which leaves", "length_ang": 2.269, "bond_order": 0.43, "charge": -0.81, "hydrogen_bonds_accepted": 0}, {"atoms": "Y6–O7", "group": "OH₂", "length_ang": 2.366, "bond_order": 0.33, "charge": -0.73, "hydrogen_bonds_accepted": 0, "angle_from_the_leaving_atom": 84}, {"atoms": "Y6–Cl8", "group": "Cl", "length_ang": 2.646, "bond_order": 0.67, "charge": -0.59, "hydrogen_bonds_accepted": 0, "angle_from_the_leaving_atom": 93}, {"atoms": "Y6–Cl9", "group": "Cl", "length_ang": 2.662, "bond_order": 0.66, "charge": -0.6, "hydrogen_bonds_accepted": 0, "angle_from_the_leaving_atom": 168}, {"atoms": "Y6–O11", "group": "OH", "length_ang": 2.211, "bond_order": 0.55, "charge": -0.85, "hydrogen_bonds_accepted": 2, "angle_from_the_leaving_atom": 92}, {"atoms": "Y6–O12", "group": "OH₂", "length_ang": 2.432, "bond_order": 0.29, "charge": -0.7, "hydrogen_bonds_accepted": 0, "angle_from_the_leaving_atom": 86}]}, {"point": "saddle 1", "what": "Between the two ends of its descents, Y6–F10 forms.", "unstable_mode_per_cm": "93i", "that_mode_mostly_changes": ["Y6–F10"], "free_energy_at_25_C_kJ_per_mol": {"ωB97M-V": -183.7, "PBE0-D3(BJ)": -145.8, "r²SCAN-D4": -166.4, "LC-ωPBE-D3(BJ)": -169.3, "ωB97M-V in C-PCM": -226.8}, "energy_without_thermal_terms_by_ωB97M-V_kJ_per_mol": -277.2, "centre": "Y6", "centre's_charge": 1.26, "centre's_neighbours": [{"atoms": "Y6–O5", "group": "OH(Y), which leaves", "length_ang": 2.249, "bond_order": 0.46, "charge": -0.81, "hydrogen_bonds_accepted": 0}, {"atoms": "Y6–O7", "group": "OH₂", "length_ang": 2.396, "bond_order": 0.3, "charge": -0.74, "hydrogen_bonds_accepted": 0, "angle_from_the_leaving_atom": 84}, {"atoms": "Y6–Cl8", "group": "Cl", "length_ang": 2.586, "bond_order": 0.78, "charge": -0.54, "hydrogen_bonds_accepted": 0, "angle_from_the_leaving_atom": 99}, {"atoms": "Y6–Cl9", "group": "Cl", "length_ang": 2.653, "bond_order": 0.67, "charge": -0.59, "hydrogen_bonds_accepted": 0, "angle_from_the_leaving_atom": 160}, {"atoms": "Y6–F10", "group": "F", "length_ang": 3.045, "bond_order": 0.09, "charge": -0.67, "hydrogen_bonds_accepted": 3, "angle_from_the_leaving_atom": 76}, {"atoms": "Y6–O11", "group": "OH", "length_ang": 2.197, "bond_order": 0.56, "charge": -0.86, "hydrogen_bonds_accepted": 2, "angle_from_the_leaving_atom": 88}]}, {"point": "intermediate 1", "what": "an intermediate with the bond whole, and a new group other than water on the metal", "molecules": "Y₂H₁₄O₈Cl₂F⁺ + H₂O", "free_energy_at_25_C_kJ_per_mol": {"ωB97M-V": -232.2, "PBE0-D3(BJ)": -195.5, "r²SCAN-D4": -208.5, "LC-ωPBE-D3(BJ)": -219.2, "ωB97M-V in C-PCM": -284.8}, "energy_without_thermal_terms_by_ωB97M-V_kJ_per_mol": -308.3, "centre": "Y6", "centre's_charge": 1.24, "centre's_neighbours": [{"atoms": "Y6–O5", "group": "OH(Y), which leaves", "length_ang": 2.254, "bond_order": 0.45, "charge": -0.81, "hydrogen_bonds_accepted": 0}, {"atoms": "Y6–O7", "group": "OH₂", "length_ang": 2.413, "bond_order": 0.3, "charge": -0.7, "hydrogen_bonds_accepted": 0, "angle_from_the_leaving_atom": 81}, {"atoms": "Y6–Cl8", "group": "Cl", "length_ang": 2.685, "bond_order": 0.6, "charge": -0.57, "hydrogen_bonds_accepted": 1, "angle_from_the_leaving_atom": 90}, {"atoms": "Y6–Cl9", "group": "Cl", "length_ang": 2.648, "bond_order": 0.68, "charge": -0.58, "hydrogen_bonds_accepted": 0, "angle_from_the_leaving_atom": 161}, {"atoms": "Y6–F10", "group": "F", "length_ang": 2.139, "bond_order": 0.53, "charge": -0.6, "hydrogen_bonds_accepted": 1, "angle_from_the_leaving_atom": 100}, {"atoms": "Y6–O13", "group": "OH₂", "length_ang": 2.356, "bond_order": 0.33, "charge": -0.74, "hydrogen_bonds_accepted": 0, "angle_from_the_leaving_atom": 81}]}, {"point": "saddle 2", "what": "Between the two ends of its descents, Y6–O5 breaks.", "unstable_mode_per_cm": "120i", "that_mode_mostly_changes": ["O5–Y6"], "free_energy_at_25_C_kJ_per_mol": {"ωB97M-V": -197.1, "PBE0-D3(BJ)": -159.6, "r²SCAN-D4": -177.6, "LC-ωPBE-D3(BJ)": -184.8, "ωB97M-V in C-PCM": -262.6}, "energy_without_thermal_terms_by_ωB97M-V_kJ_per_mol": -265.8, "centre": "Y6", "centre's_charge": 1.24, "centre's_neighbours": [{"atoms": "Y6–O5", "group": "OH(Y), which leaves", "length_ang": 3.083, "bond_order": 0.1, "charge": -0.84, "hydrogen_bonds_accepted": 1}, {"atoms": "Y6–O7", "group": "OH₂", "length_ang": 2.386, "bond_order": 0.3, "charge": -0.75, "hydrogen_bonds_accepted": 0, "angle_from_the_leaving_atom": 53}, {"atoms": "Y6–Cl8", "group": "Cl", "length_ang": 2.64, "bond_order": 0.68, "charge": -0.59, "hydrogen_bonds_accepted": 0, "angle_from_the_leaving_atom": 86}, {"atoms": "Y6–Cl9", "group": "Cl", "length_ang": 2.647, "bond_order": 0.69, "charge": -0.58, "hydrogen_bonds_accepted": 0, "angle_from_the_leaving_atom": 159}, {"atoms": "Y6–F10", "group": "F", "length_ang": 2.143, "bond_order": 0.52, "charge": -0.59, "hydrogen_bonds_accepted": 1, "angle_from_the_leaving_atom": 72}, {"atoms": "Y6–O12", "group": "OH₂", "length_ang": 2.429, "bond_order": 0.29, "charge": -0.7, "hydrogen_bonds_accepted": 0, "angle_from_the_leaving_atom": 125}, {"atoms": "Y6–O13", "group": "OH₂", "length_ang": 2.338, "bond_order": 0.35, "charge": -0.74, "hydrogen_bonds_accepted": 0, "angle_from_the_leaving_atom": 85}]}, {"point": "the products' complex", "molecules": "YH₁₀O₆⁺ + YH₆O₃Cl₂F", "free_energy_at_25_C_kJ_per_mol": {"ωB97M-V": -219.2, "PBE0-D3(BJ)": -184.7, "r²SCAN-D4": -198.3, "LC-ωPBE-D3(BJ)": -209.3, "ωB97M-V in C-PCM": -289.6}, "energy_without_thermal_terms_by_ωB97M-V_kJ_per_mol": -270.5, "centre": "Y6", "centre's_charge": 1.24, "centre's_neighbours": [{"atoms": "Y6–O5", "group": "OH(Y), which leaves", "length_ang": 4.284, "bond_order": 0, "charge": -0.86, "hydrogen_bonds_accepted": 1}, {"atoms": "Y6–O7", "group": "OH₂", "length_ang": 2.34, "bond_order": 0.35, "charge": -0.74, "hydrogen_bonds_accepted": 0}, {"atoms": "Y6–Cl8", "group": "Cl", "length_ang": 2.64, "bond_order": 0.68, "charge": -0.59, "hydrogen_bonds_accepted": 0}, {"atoms": "Y6–Cl9", "group": "Cl", "length_ang": 2.635, "bond_order": 0.69, "charge": -0.58, "hydrogen_bonds_accepted": 0}, {"atoms": "Y6–F10", "group": "F", "length_ang": 2.132, "bond_order": 0.54, "charge": -0.59, "hydrogen_bonds_accepted": 1}, {"atoms": "Y6–O13", "group": "OH₂", "length_ang": 2.315, "bond_order": 0.37, "charge": -0.74, "hydrogen_bonds_accepted": 0}, {"atoms": "Y6–O14", "group": "OH₂", "length_ang": 2.413, "bond_order": 0.29, "charge": -0.71, "hydrogen_bonds_accepted": 0}], "imaginary_modes_counted_as_real_per_cm": ["7i"]}], "barrier": {"at_25_C_kJ_per_mol": {"ωB97M-V": 35.1, "PBE0-D3(BJ)": 35.9, "r²SCAN-D4": 30.9, "LC-ωPBE-D3(BJ)": 34.4, "ωB97M-V in C-PCM": 22.1}, "range_over_the_methods_kJ_per_mol": 13.8, "that_range_as_percent_of_ωB97M-V's_barrier": 39, "by_ωB97M-V_it_runs": "from intermediate 1 to saddle 2", "its_parts_by_ωB97M-V_kJ_per_mol": {"energy_in_a_vacuum": 95.3, "the_continuum": -52.8, "zero_point_energy": -7.3, "thermal_enthalpy": 0.0, "minus_T_times_entropy": -0.2}, "the_same_rise_by_the_structures'_B3LYP-D4_kJ_per_mol": 37.8}, "rates": [{"celsius": 25, "barrier_by_ωB97M-V_kJ_per_mol": 35.1, "log10_of_the_rate_per_second_with_1_mol_per_L_of_etchant_with_its_parts_together": {"ωB97M-V": 6.7, "PBE0-D3(BJ)": 6.5, "r²SCAN-D4": 7.4, "LC-ωPBE-D3(BJ)": 6.8, "ωB97M-V in C-PCM": 8.9}}, {"celsius": 80, "barrier_by_ωB97M-V_kJ_per_mol": 35.1, "log10_of_the_rate_per_second_with_1_mol_per_L_of_etchant_with_its_parts_together": {"ωB97M-V": 7.7, "PBE0-D3(BJ)": 7.6, "r²SCAN-D4": 8.3, "LC-ωPBE-D3(BJ)": 7.8, "ωB97M-V in C-PCM": 9.6}}], "net_reaction": {"about": "That bond's reaction with the neutral reagent, between separate molecules in the continuum with no explicit water, each at 1 mol/L but for water, which is pure. The form of [OH][Y]([OH])(<-[OH2])[O][Y](<-[OH2])([Cl])[Cl] that is used has OH(Y) and OH(Y)(Y) in place of the named form's O(Y)(Y) and OH₂(Y), since none was found that is clearly lower by ωB97M-V. Against eight measured equilibria, ωB97M-V's net reactions are 28 kJ/mol (109%) too favourable for the four in which HF replaces a borate's OH, and 6 (47%) off on average for the rest. Against the NBS tables (Wagman et al., J. Phys. Chem. Ref. Data 11, Suppl. 2, 1982), ωB97M-V in SMD hydrates a lone HF 14 kJ/mol (43%) too weakly, and a water 4 kJ/mol (16%) too strongly, which by itself makes the side with HF too high.", "smiles": "F + [OH][Y]([OH])(<-[OH2])[O][Y](<-[OH2])([Cl])[Cl] >> [OH2]->[Y]([F])([Cl])[Cl] + [OH][Y]([OH])([OH])<-[OH2]", "free_energy_at_25_C_kJ_per_mol": {"ωB97M-V": -24.8, "PBE0-D3(BJ)": -18.1, "r²SCAN-D4": -23.4, "LC-ωPBE-D3(BJ)": -24.2, "CCSD(T)": -22.3, "ωB97M-V in C-PCM": -10.0}, "energy_without_thermal_terms_by_ωB97M-V_kJ_per_mol": -4.2}, "other_saddles_or_held_points": {"about": "These are the structures' own B3LYP-D4 energies, with no thermal terms, above the reactants' complex. None is on the paths above.", "list": [{"between": ["the products' complex", "an intermediate with the bond whole, and a new group other than water on the metal"], "is_a_saddle": true, "energy_kJ_per_mol": 22.6, "changing_bonds_ang": ["O–Y 3.23"]}, {"between": ["intermediate 1", "an intermediate with the bond whole, and a new group other than water on the metal"], "is_a_saddle": true, "energy_kJ_per_mol": 29.3, "changing_bonds_ang": ["O–H 1.04", "O–H 1.18", "O–H 1.24", "O–H 1.52"]}]}, "starts_in_the_search": 10321, "series": ["MCl₂(H₂O)–OM(OH)₂(H₂O), in which what changes is the element M", "YCl₂(H₂O)–OY(OH)₂(H₂O) with each etchant"], "structures_ang": {"the separate cluster": ["O -1.137 -1.425 -0.744", "Y -0.395 0.688 -1.357", "O -1.935 2.121 -1.059", "O 0.537 0.737 -3.258", "O 1.119 0.921 0.282", "Y 1.143 -0.282 2.115", "O -0.315 -1.766 1.666", "Cl 0.419 1.149 4.139", "Cl 3.425 -1.382 2.652", "H -0.900 -2.186 -1.298", "H -2.452 2.626 -1.700", "H 1.802 1.600 0.169", "H 0.339 1.222 -4.070", "H -0.853 -1.652 0.215", "H -0.796 -2.371 2.247"], "the reactants' complex": ["O -3.068 1.377 -0.069", "Y -0.782 1.409 0.558", "O 1.566 1.442 0.424", "O -0.391 1.951 -1.693", "O -0.775 -0.717 -0.001", "Y 0.686 -1.673 -1.450", "O 1.970 -2.062 0.499", "Cl -1.081 -1.773 -3.417", "Cl 2.600 -3.029 -2.710", "F 2.063 -0.298 2.316", "O 1.563 0.287 -1.980", "O -0.296 -3.793 -0.776", "O -0.272 0.607 2.712", "O -1.571 3.293 1.758", "H -3.350 0.849 -0.834", "H 1.919 0.827 1.123", "H 1.798 1.030 -0.457", "H -1.130 1.818 -2.307", "H 2.839 -2.486 0.442", "H 2.022 -1.384 1.247", "H -1.326 -1.334 0.502", "H -0.608 -4.434 -1.434", "H 2.256 0.423 -2.641", "H -3.600 2.189 -0.088", "H 0.367 1.346 -2.002", "H 0.188 -4.313 -0.115", "H 0.655 0.200 2.691", "H -0.294 1.221 3.462", "H -1.542 3.297 2.729", "H -2.403 3.730 1.512"], "saddle 1": ["O -2.991 1.816 -0.337", "Y -0.948 0.741 0.282", "O 1.368 1.331 0.018", "O -0.774 1.322 -2.008", "O -0.410 -1.290 -0.507", "Y 1.532 -1.811 -1.515", "O 1.888 -3.134 0.451", "Cl 0.642 -3.441 -3.315", "Cl 4.140 -2.025 -1.946", "F 2.363 -0.787 1.229", "O 1.501 0.188 -2.425", "O -2.707 -0.314 1.505", "O 0.074 -0.217 2.233", "O -0.968 2.563 1.836", "H -2.951 2.559 -0.961", "H 1.886 0.649 0.522", "H 1.598 1.122 -0.926", "H -1.493 1.024 -2.587", "H 2.614 -3.776 0.472", "H 2.171 -2.354 1.011", "H -0.756 -2.012 0.040", "H -2.467 -1.068 2.067", "H 2.104 0.467 -3.127", "H -3.619 2.081 0.354", "H 0.083 0.898 -2.353", "H -3.537 -0.560 1.065", "H 1.004 -0.498 1.979", "H 0.159 0.342 3.021", "H -0.177 2.763 2.362", "H -1.330 3.421 1.562"], "intermediate 1": ["O -0.132 0.294 2.121", "Y -0.273 1.439 0.067", "O -2.364 1.051 -0.346", "O 0.201 2.971 -1.679", "O 0.282 -0.451 -0.972", "Y -0.586 -2.454 -0.412", "O 0.037 -2.951 -2.689", "Cl 1.827 -3.247 0.459", "Cl -1.713 -4.844 -0.598", "F -1.203 -2.028 1.592", "O -0.557 3.374 1.452", "O 2.513 -0.500 1.954", "O -2.567 -1.393 -1.118", "O 2.121 1.673 0.363", "H 0.810 0.045 2.274", "H -3.161 1.461 0.014", "H -0.958 3.314 2.334", "H 1.084 2.999 -2.081", "H 0.137 -3.852 -3.033", "H 0.709 -2.414 -3.139", "H 1.143 -0.470 -1.416", "H 2.394 -1.369 1.508", "H -0.846 4.225 1.083", "H -0.601 -0.579 2.029", "H -0.431 3.107 -2.403", "H 3.198 -0.636 2.626", "H -2.576 -0.411 -0.815", "H -3.417 -1.776 -0.853", "H 2.444 0.933 0.936", "H 2.482 2.489 0.742"], "saddle 2": ["O -0.352 0.570 2.404", "Y 0.329 1.650 0.440", "O -1.536 1.230 -0.592", "O 0.797 2.984 -1.491", "O 1.402 -0.177 -0.055", "Y -0.370 -2.700 0.010", "O 0.464 -1.577 -1.923", "Cl 1.890 -4.048 0.225", "Cl -2.041 -4.519 0.960", "F -0.215 -1.948 2.011", "O -0.430 3.603 1.619", "O -0.969 -4.038 -1.926", "O -2.144 -1.231 -0.392", "O 2.402 2.647 1.145", "H -1.178 0.811 2.851", "H -1.878 1.639 -1.398", "H -0.048 3.838 2.480", "H 0.370 2.781 -2.339", "H 1.079 -2.039 -2.513", "H 1.004 -0.920 -1.362", "H 2.227 -0.497 0.333", "H -0.393 -4.068 -2.706", "H -1.387 3.743 1.710", "H -0.339 -0.428 2.322", "H 1.709 3.238 -1.705", "H -1.291 -4.944 -1.790", "H -1.930 -0.223 -0.496", "H -2.925 -1.288 0.180", "H 2.511 3.611 1.190", "H 3.244 2.301 0.807"], "the products' complex": ["O 0.845 0.498 1.975", "Y 0.417 1.744 0.041", "O -1.626 1.018 -0.144", "O -0.064 3.425 -1.570", "O 1.341 0.264 -1.258", "Y -0.740 -3.049 0.488", "O 1.110 -2.203 -0.670", "Cl 0.886 -4.932 1.372", "Cl -2.969 -4.078 1.445", "F -0.448 -1.709 2.120", "O -0.242 3.440 1.656", "O 2.466 2.968 0.327", "O -1.843 -1.426 -0.740", "O -1.150 -4.349 -1.504", "H 1.761 0.345 2.254", "H -2.405 1.381 0.299", "H -0.480 3.147 2.550", "H 0.411 4.271 -1.594", "H 1.998 -2.541 -0.484", "H 1.215 -1.206 -0.928", "H 1.646 0.393 -2.166", "H 2.495 3.866 0.692", "H -0.919 4.088 1.404", "H 0.365 -0.375 2.067", "H -0.976 3.617 -1.842", "H 3.209 2.904 -0.295", "H -1.807 -0.414 -0.503", "H -2.644 -1.589 -1.259", "H -0.582 -4.188 -2.275", "H -1.269 -5.311 -1.459"]}, "run_times": ["search by a learned potential (OrbMol-v2) plus a model of solvation (30 atoms): 718 s on 32 vCPUs (AMD EPYC).", "convergence of saddles, with the descents to their ends, by B3LYP-D4 in C-PCM water, in PySCF, 8 runs (30 atoms): 1,212 to 1,868 s each on 16 vCPUs (AMD EPYC, Intel Xeon).", "relaxation of the lowest candidates by B3LYP-D4 in C-PCM water, in PySCF, 6 runs (30 atoms): 66 to 1,216 s each on 16 vCPUs (AMD EPYC, Intel Xeon).", "search by a learned potential (OrbMol-v2) plus a model of solvation, 7 runs (15 to 30 atoms): 72 to 1,667 s each on 16 vCPUs (AMD EPYC, Intel Xeon).", "vibrations by B3LYP-D4 in C-PCM water, in PySCF, 7 runs (30 atoms): 1,014 to 2,178 s each on 32 vCPUs (AMD EPYC, Intel Xeon).", "def2-TZVPD single points in PySCF, in four functionals in SMD water, and in ωB97M-V also in C-PCM and a vacuum, 13 runs (30 atoms): 1,037 to 1,527 s each on 8 vCPUs (AMD EPYC, Intel Xeon).", "relaxation of the lowest candidates by B3LYP-D4 in C-PCM water, in PySCF, 2 runs (15 atoms): 602 to 642 s each on 8 vCPUs (AMD EPYC).", "vibrations by B3LYP-D4 in C-PCM water, in PySCF, 2 runs (15 atoms): 355 to 391 s each on 16 vCPUs (AMD EPYC, Intel Xeon).", "def2-TZVPD single points in PySCF, in four functionals in SMD water, and in ωB97M-V also in C-PCM and a vacuum, 6 runs (2 to 15 atoms): 11 to 503 s each on 4 vCPUs (AMD EPYC).", "relaxation of the lowest candidates by B3LYP-D4 in C-PCM water, in PySCF, 8 runs (2 to 15 atoms): 12 to 165 s each on 4 vCPUs (AMD EPYC, Intel Xeon).", "vibrations by B3LYP-D4 in C-PCM water, in PySCF, 4 runs (2 to 15 atoms): 7 to 311 s each on 4 vCPUs (AMD EPYC).", "search by a learned potential (OrbMol-v2) plus a model of solvation, 3 runs (2 to 10 atoms): 11 to 288 s each on 4 vCPUs (AMD EPYC, Intel Xeon)."]}